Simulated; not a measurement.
{"formula": "Cs2RbGe2Br7", "space_group": "C2/m", "property": "self-trapping of a carrier as a small polaron", "of": {"carrier": "electron"}, "method": {"name": "r²SCAN+rVV10 supercell at one k-point, searched from several distortions in PBEsol, with the carrier's self-interaction avoided by taking its energy from an orbital of the distorted, neutral cell and its forces from a run with a twentieth of it, and corrected for the cell's size", "program": "VASP 6.6.1, with our DFT code for the permittivities, and pydefect 0.10.1 for the correction", "known_error": "In 34 cases in oxides and halides, of which only three were free holes, it agreed with measurement on whether a carrier traps itself."}, "notes": ["A starting distortion around a single atom was calculated for Ge, and for no other element.", "The remaining notes are on the crystal's structure and ground state.", "The gap of a halide in r²SCAN+rVV10 is typically 25 to 35% too narrow, by our tests."], "caution": "Some of these results are doubtful; see the notes after them.", "structure": {"cell": {"a": 7.816, "b": 7.761, "c": 14.751, "beta": 104.49}, "sites": [["Cs", "4i", 0.179, 0, 0.3608], ["Rb", "2a", 0, 0, 0], ["Ge", "4i", 0.388, 0, 0.8049], ["Br", "2b", 0, 0.5, 0], ["Br", "4i", 0.3012, 0, 0.611], ["Br", "8j", 0.1673, 0.2425, 0.8144]], "relaxed_in": "r²SCAN+rVV10", "starting_structure": "a calculated one from the Alexandria database"}, "values": {"trapping_energy_eV": 0.0}, "ground_state": {"method": "r²SCAN+rVV10", "program": "our DFT code", "energy_above_hull_meV_per_atom": 22, "magnetic_order": "none"}, "notes_on_the_results": {"notes": ["The supercell has 48 atoms, and its images lie 11.0 Å apart. In that cell, at one mean-value k-point, away from Γ, VASP relaxed one starting distortion with PBEsol, in which it never bound the electron, and then that one with r²SCAN+rVV10. In r²SCAN+rVV10, at that k-point, the undistorted cell's lowest empty orbital is 69% on Ge and 31% on Br, counting only what lies within spheres about the atoms, which would miss much of it if it is s-like. The electron's level is the energy of the lowest empty orbital of the distorted, neutral cell.", "A localised electron is only metastable, and costs 0.01 eV more than a free one at the conduction-band bottom. So the trapping energy is given as 0, though that cost is within this method's error. Its level lies 1.57 eV below that edge, and the distortion costs 1.58 eV.", "64% of its orbital is on one Ge, with 6% on one Br nearby. The Ge's 6 bonds to Br, of 2.60 to 2.91 Å, change by between −0.16 and +1.05 Å. The Ge moves 1.17 Å relative to those neighbours. A bond breaks between one Br and one Ge, which part from 2.60 to 3.44 Å.", "These energies already include pydefect's correction for the cell's small size, mostly for the ions' polarisation beyond it. It lowers the electron's energy by 0.24 eV and deepens its level by 0.51 eV, but those parts depend on the supercell, and only the totals belong to the crystal. The correction uses a high-frequency permittivity of 4.0 to 5.0 by axis, and a static permittivity of 19 to 29 by axis. The distortion reaches right across the cell, whose far atoms move by 0.13 Å, so a larger cell might change the energy by more than usual."]}, "run_times": {"this_property": ["Our DFT code, r²SCAN single point, 2 runs (12 atoms): 13 s (24 k-points) and 27 s (96 k-points) on 4 vCPUs (Intel Xeon).", "Our DFT code, r²SCAN single point with band energies (12 atoms, 24 k-points, bands at 78 k-points): 15 s on 16 vCPUs (Intel Xeon).", "Our DFT code, r²SCAN single point with band energies, 2 runs (12 atoms, 24 k-points): 23 s (bands at 22 k-points) and 24 s (bands at 30 k-points) on 4 vCPUs (Intel Xeon).", "Our DFT code, r²SCAN DFPT Γ-point phonons, permittivity and Born charges with their ground state (12 atoms, 72 k-points, 432-point k-mesh for the density and further k-points of its own for the field's response): 6.2 min on 16 vCPUs (Intel Xeon).", "Our DFT code, r²SCAN DFPT Γ-point phonons with their ground state (12 atoms, 243 k-points): 2.9 min on 16 vCPUs (Intel Xeon).", "pydefect, finite-size charge corrections: 7 s on 4 vCPUs (AMD EPYC)."]}}